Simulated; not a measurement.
{"formula": "Zr4IrPd", "space_group": "Cmmm", "property": "Mössbauer parameters", "of": {"nucleus": "193Ir"}, "method": {"name": "r²SCAN", "program": "dft", "known_error": "These runs use's own PAW data, which differ from the ground state's."}, "notes": ["Spin–orbit coupling is left out, which can move the gradients at and beside Ir. In our tests it moved some heavy elements' by next to nothing, and Bi's in Bi₂Se₃ by over half."], "values": {"sites": {"Ir": {"isomer_shift_mm_per_s": 2.1, "quadrupole_splitting_mm_per_s": -2.34, "Vzz_1e21_V_per_m2": -15.2, "asymmetry": 0.05, "Vzz_axis": "along b"}}}, "structure": {"cell": {"a": 4.705, "b": 10.66, "c": 4.696}, "sites": [["Zr", "4i", 0, 0.3443, 0], ["Zr", "4j", 0, 0.1537, 0.5], ["Ir", "2a", 0, 0, 0], ["Pd", "2c", 0.5, 0, 0.5]], "relaxed_in": "r²SCAN", "starting_structure": "a calculated one from the Open Quantum Materials Database"}, "ground_state": {"method": "r²SCAN", "program": "dft", "energy_above_hull_meV_per_atom": 31, "magnetic_order": "none"}, "notes_on_the_results": {"notes": ["The parameters are for atoms at rest. Velocities are for the γ ray of 73 keV. The splitting has the sign of eQVzz, for the ground level's tabulated quadrupole moment Q of +751 mb (Stone, IAEA, INDC(NDS)-0833, 2021).", "By Löwdin's projections in the DFT code, Ir's d orbitals hold 8.03 electrons, and dxy + dx²−y² − (dxz + dyz)/2 − dz² is +0.10, with z along the axis of Vzz. These counts move charge from anions to cations, so they compare only between sites with like neighbours, and to about 0.03 electron. A positive imbalance makes Vzz more positive, but uneven p orbitals, which aren't counted, often outweigh it.", "The isomer shift is against Ir metal, from the density at the nucleus by a straight line that is fitted to the measured shifts of 7 sites. So few sites make the known error itself unsure, and five of them are complex ions, which we calculated in salts of our own choice."]}, "run_times": {"this_property": ["r²SCAN single point with electric field gradients (6 atoms, 3,456 k-points): 81 s on 4 vCPUs (Intel Xeon).", "r²SCAN single point with electric field gradients on a coarser k-mesh as a check (6 atoms, 1,512 k-points): 36 s on 4 vCPUs (Intel Xeon).", "r²SCAN single point (6 atoms, 864 k-points): 15 s on 4 vCPUs (AMD EPYC).", "Together these used 8.8 vCPU-minutes."]}}